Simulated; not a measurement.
{"series": "dissociative adsorption, as the site's atoms change (reaction: BH₃(g) → BH₂* + H*; crystal: Si; face: (001)-2×1; cover of the other sites: none; site: the two atoms of one dimer)", "what_changes": "the site's atoms", "about": "These values are gathered from the members' own records, and the series may have further members that aren't given here. A pair of members is compared in the methods that have both. The methods disagree on it if two put it in opposite orders, each by more than any stated margin, and it's otherwise too close to tell if one is within that margin. Signs are counted likewise. A percentage is null where the mean size is within the margin. Agreement between methods doesn't show that they're right.", "quantities": [{"quantity": "the barrier from the lowest earlier minimum on the surface to the saddle, in eV"}, {"quantity": "the largest rise on the whole way from the reactants to the products, any desorption included, in eV"}, {"quantity": "the saddle's energy from the gas, in eV"}, {"quantity": "the adsorption energy, in eV", "methods_and_checks": ["Plane-wave PAW DFT on slabs in the DFT code, with no zero-point terms. A learned potential proposed the structures, r²SCAN+rVV10 converged them, and any other method is a single point on those. This sort of step missed our check against measurements. Against 3 measured activation energies of hydrides' and HCl's sticking on Si(001) and Ge(001), with zero-point terms added and the lowest of our mechanisms for each, r²SCAN+rVV10 was off by 0.33 eV on average (98% of their mean size), and too low in each. On the same structures the error was 0.26 eV (77%) in HSE06-D3(BJ), 0.21 eV (62%) in rev-vdW-DF2, 0.19 eV (57%) in RPBE. An apparent activation energy of sticking is only a rough measure of the saddle's energy from the gas. RPBE has no dispersion term, so can put a state that dispersion binds, as it does a large adsorbed molecule, far too high. The methods' agreement is therefore also counted without it."], "members": [{"member": "at the two atoms of one dimer (bare Ge and bare Ge)", "note": "Its own record lists a doubt. In its lowest product a fragment is also bonded to a further atom of the surface, and other members may have missed such a form.", "r²SCAN+rVV10": -1.52, "HSE06-D3(BJ)": -1.49, "rev-vdW-DF2": -1.25, "RPBE": -0.92}, {"member": "at the two atoms of one dimer (bare Si and bare As)", "note": "Its own record lists a doubt. In its lowest product a fragment is also bonded to a further atom of the surface, and other members may have missed such a form. Its reaction energy is for the product in which BH₂ goes to the Si atom and H to the As atom, and its other values are for a path on which BH₂ goes to the As atom and H to the Si atom.", "r²SCAN+rVV10": -2.22, "HSE06-D3(BJ)": -2.19, "rev-vdW-DF2": -1.99, "RPBE": -1.68}, {"member": "at the two atoms of one dimer (bare Si and bare Ga)", "note": "Its own record lists a doubt. In its lowest product a fragment is also bonded to a further atom of the surface, and other members may have missed such a form. Its reaction energy is for the product in which BH₂ goes to the Ga atom and H to the Si atom, and its other values are for a path on which BH₂ goes to the Si atom and H to the Ga atom.", "r²SCAN+rVV10": -1.73, "HSE06-D3(BJ)": -1.7, "rev-vdW-DF2": -1.58, "RPBE": -1.27}, {"member": "at the two atoms of one dimer (bare Si and bare Ge)", "note": "Its own record lists a doubt. In its lowest product a fragment is also bonded to a further atom of the surface, and other members may have missed such a form.", "r²SCAN+rVV10": -1.85, "HSE06-D3(BJ)": -1.8, "rev-vdW-DF2": -1.58, "RPBE": -1.26}, {"member": "at the two atoms of one dimer (bare Si and bare P)", "note": "Its own record lists a doubt. In its lowest product a fragment is also bonded to a further atom of the surface, and other members may have missed such a form. Its reaction energy is for the product in which BH₂ goes to the P atom and H to the Si atom, and its other values are for a path on which BH₂ goes to the Si atom and H to the P atom. The program warned of one of its states in HSE06-D3(BJ).", "r²SCAN+rVV10": -1.7, "HSE06-D3(BJ)": -1.73, "rev-vdW-DF2": -1.61, "RPBE": -1.23}, {"member": "at the two atoms of one dimer (bare Si and bare Sb)", "note": "Its own record lists a doubt.", "r²SCAN+rVV10": -2.23, "HSE06-D3(BJ)": -2.2, "rev-vdW-DF2": -1.99, "RPBE": -1.67}, {"member": "at the two atoms of one dimer (bare Si and bare Si)", "note": "Its own record lists a doubt. In its lowest product a fragment is also bonded to a further atom of the surface, and other members may have missed such a form.", "r²SCAN+rVV10": -2.19, "HSE06-D3(BJ)": -2.14, "rev-vdW-DF2": -1.95, "RPBE": -1.64}, {"member": "at the two atoms of one dimer (bare Si and bare Sn)", "r²SCAN+rVV10": -1.64, "HSE06-D3(BJ)": -1.59, "rev-vdW-DF2": -1.47, "RPBE": -1.16}], "agreement": {"margin": 0.03, "all methods but RPBE": {"on_each_member's_sign": {"agree": 8, "disagree": 0}, "on_each_pair's_order": {"agree": 23, "disagree": 0, "too_close_to_tell": 5}}, "all methods": {"on_each_member's_sign": {"agree": 8, "disagree": 0}, "on_each_pair's_order": {"agree": 22, "disagree": 0, "too_close_to_tell": 6}}, "HSE06-D3(BJ) against r²SCAN+rVV10": {"on_each_member's_sign": {"agree": 8, "disagree": 0}, "on_each_pair's_order": {"agree": 25, "disagree": 0, "too_close_to_tell": 3}, "mean_difference": 0.03, "mean_absolute_difference_as_percent_of_the_mean_size": 2.0, "mean_absolute_difference_in_changes_between_members_as_percent_of_their_mean_size": 7.6}, "rev-vdW-DF2 against r²SCAN+rVV10": {"on_each_member's_sign": {"agree": 8, "disagree": 0}, "on_each_pair's_order": {"agree": 23, "disagree": 0, "too_close_to_tell": 5}, "mean_difference": 0.207, "mean_absolute_difference_as_percent_of_the_mean_size": 11.0, "mean_absolute_difference_in_changes_between_members_as_percent_of_their_mean_size": 22.0}, "RPBE against r²SCAN+rVV10": {"on_each_member's_sign": {"agree": 8, "disagree": 0}, "on_each_pair's_order": {"agree": 22, "disagree": 0, "too_close_to_tell": 6}, "mean_difference": 0.531, "mean_absolute_difference_as_percent_of_the_mean_size": 28.2, "mean_absolute_difference_in_changes_between_members_as_percent_of_their_mean_size": 19.3}}}, {"quantity": "the reaction energy, in eV", "methods_and_checks": ["Plane-wave PAW DFT on slabs in the DFT code, with no zero-point terms. A learned potential proposed the structures, r²SCAN+rVV10 converged them, and any other method is a single point on those. This sort of step missed our check against measurements. Against 3 measured activation energies of hydrides' and HCl's sticking on Si(001) and Ge(001), with zero-point terms added and the lowest of our mechanisms for each, r²SCAN+rVV10 was off by 0.33 eV on average (98% of their mean size), and too low in each. On the same structures the error was 0.26 eV (77%) in HSE06-D3(BJ), 0.21 eV (62%) in rev-vdW-DF2, 0.19 eV (57%) in RPBE. An apparent activation energy of sticking is only a rough measure of the saddle's energy from the gas. RPBE has no dispersion term, so can put a state that dispersion binds, as it does a large adsorbed molecule, far too high. The methods' agreement is therefore also counted without it."], "members": [{"member": "at the two atoms of one dimer (bare Ge and bare Ge)", "note": "Its own record lists a doubt. In its lowest product a fragment is also bonded to a further atom of the surface, and other members may have missed such a form.", "r²SCAN+rVV10": -1.86, "HSE06-D3(BJ)": -1.78, "rev-vdW-DF2": -1.57, "RPBE": -1.15}, {"member": "at the two atoms of one dimer (bare Si and bare As)", "note": "Its own record lists a doubt. In its lowest product a fragment is also bonded to a further atom of the surface, and other members may have missed such a form. Its reaction energy is for the product in which BH₂ goes to the Si atom and H to the As atom, and its other values are for a path on which BH₂ goes to the As atom and H to the Si atom.", "r²SCAN+rVV10": -1.18, "HSE06-D3(BJ)": -1.16, "rev-vdW-DF2": -1.04, "RPBE": -0.65}, {"member": "at the two atoms of one dimer (bare Si and bare C)", "note": "Its own record lists a doubt. In its lowest product a fragment is also bonded to a further atom of the surface, and other members may have missed such a form. Its reaction energy is for the product in which BH₂ goes to the Si atom and H to the C atom, and its other values are for a path on which BH₂ goes to the C atom and H to the Si atom.", "r²SCAN+rVV10": -2.7, "HSE06-D3(BJ)": -2.72, "rev-vdW-DF2": -2.49, "RPBE": -2.13}, {"member": "at the two atoms of one dimer (bare Si and bare Ga)", "note": "Its own record lists a doubt. In its lowest product a fragment is also bonded to a further atom of the surface, and other members may have missed such a form. Its reaction energy is for the product in which BH₂ goes to the Ga atom and H to the Si atom, and its other values are for a path on which BH₂ goes to the Si atom and H to the Ga atom.", "r²SCAN+rVV10": -2.62, "HSE06-D3(BJ)": -2.58, "rev-vdW-DF2": -2.33, "RPBE": -1.97}, {"member": "at the two atoms of one dimer (bare Si and bare Ge)", "note": "Its own record lists a doubt. In its lowest product a fragment is also bonded to a further atom of the surface, and other members may have missed such a form.", "r²SCAN+rVV10": -2.19, "HSE06-D3(BJ)": -2.1, "rev-vdW-DF2": -1.93, "RPBE": -1.52}, {"member": "at the two atoms of one dimer (bare Si and bare P)", "note": "Its own record lists a doubt. In its lowest product a fragment is also bonded to a further atom of the surface, and other members may have missed such a form. Its reaction energy is for the product in which BH₂ goes to the P atom and H to the Si atom, and its other values are for a path on which BH₂ goes to the Si atom and H to the P atom.", "r²SCAN+rVV10": -1.87, "HSE06-D3(BJ)": -1.86, "rev-vdW-DF2": -1.71, "RPBE": -1.35}, {"member": "at the two atoms of one dimer (bare Si and bare Sb)", "note": "Other bonds changed too, so its value isn't this step's."}, {"member": "at the two atoms of one dimer (bare Si and bare Si)", "note": "Its own record lists a doubt. In its lowest product a fragment is also bonded to a further atom of the surface, and other members may have missed such a form.", "r²SCAN+rVV10": -2.48, "HSE06-D3(BJ)": -2.36, "rev-vdW-DF2": -2.23, "RPBE": -1.83}, {"member": "at the two atoms of one dimer (bare Si and bare Sn)", "r²SCAN+rVV10": -1.66, "HSE06-D3(BJ)": -1.6, "rev-vdW-DF2": -1.45, "RPBE": -1.08}], "agreement": {"margin": 0.03, "all methods but RPBE": {"on_each_member's_sign": {"agree": 8, "disagree": 0}, "on_each_pair's_order": {"agree": 27, "disagree": 0, "too_close_to_tell": 1}}, "all methods": {"on_each_member's_sign": {"agree": 8, "disagree": 0}, "on_each_pair's_order": {"agree": 27, "disagree": 0, "too_close_to_tell": 1}}, "HSE06-D3(BJ) against r²SCAN+rVV10": {"on_each_member's_sign": {"agree": 8, "disagree": 0}, "on_each_pair's_order": {"agree": 27, "disagree": 0, "too_close_to_tell": 1}, "mean_difference": 0.05, "mean_absolute_difference_as_percent_of_the_mean_size": 2.7, "mean_absolute_difference_in_changes_between_members_as_percent_of_their_mean_size": 9.0}, "rev-vdW-DF2 against r²SCAN+rVV10": {"on_each_member's_sign": {"agree": 8, "disagree": 0}, "on_each_pair's_order": {"agree": 27, "disagree": 0, "too_close_to_tell": 1}, "mean_difference": 0.226, "mean_absolute_difference_as_percent_of_the_mean_size": 10.9, "mean_absolute_difference_in_changes_between_members_as_percent_of_their_mean_size": 10.7}, "RPBE against r²SCAN+rVV10": {"on_each_member's_sign": {"agree": 8, "disagree": 0}, "on_each_pair's_order": {"agree": 27, "disagree": 0, "too_close_to_tell": 1}, "mean_difference": 0.61, "mean_absolute_difference_as_percent_of_the_mean_size": 29.5, "mean_absolute_difference_in_changes_between_members_as_percent_of_their_mean_size": 13.3}}}]}